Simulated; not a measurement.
{"formula": "Ag2Zn2Al", "space_group": "C2/c", "property": "plasma frequency and Fermi velocity", "method": {"name": "r²SCAN", "program": "The DFT code and BoltzTraP2 26.3.1", "known_error": "In our tests on 28 metals, its plasma frequencies missed the measured ones by 13% in the median and were mostly too high, most of all in the magnets Fe and FeSn, at 1.7 and 2.6 times the measured."}, "notes": ["BoltzTraP2 interpolated the bands from 988 irreducible k-points. The sums over the Fermi surface are at 300 K, without spin–orbit coupling. The plasma frequency is Drude's, unscreened. All electrons are taken to have one mean free path λ, which isn't calculated. Correlations that make electrons heavier are left out."], "structure": {"cell": {"a": 9.313, "b": 4.969, "c": 7.191, "beta": 110.77}, "sites": [["Ag", "8f", 0.1943, 0.1581, 0.1491], ["Zn", "8f", 0.1011, 0.3396, 0.4511], ["Al", "4e", 0, 0.8266, 0.25]], "relaxed_in": "r²SCAN", "starting_structure": "a calculated one from the Alexandria database"}, "values": {"plasma_frequency_eV": 7.7, "rms_fermi_velocity_1e5_m_per_s": 12.9, "resistivity_times_mean_free_path_1e-16_ohm_m2": 11.1, "lowest_plasma_frequency_eV": 7.53, "highest_plasma_frequency_eV": 7.91, "resistivity_times_mean_free_path_along_best_axis_1e-16_ohm_m2": 10.5, "resistivity_times_mean_free_path_along_worst_axis_1e-16_ohm_m2": 11.8}, "ground_state": {"method": "r²SCAN", "program": "dft", "energy_above_hull_meV_per_atom": 13, "magnetic_order": "none"}, "notes_on_the_results": {"notes": ["The plasma frequency is 7.91 eV at 7° from c, 7.65 at 7° from the normal to the bc plane and 7.53 along b, with a root mean square of 7.70. On their own k-mesh, these sums have 0.21 states per eV and atom at the Fermi level.", "The resistivity times λ is 10.5 × 10⁻¹⁶ Ω m² at 3° from the normal to the ab plane, 11.1 along b and 11.8 at 3° from a, with a harmonic mean of 11.1."]}, "run_times": {"this_property": ["r²SCAN single point with band energies, 5 runs (10 atoms, 320 k-points): from 9 s (bands at 137 k-points) to 20 s (bands at 988 k-points) on 16 vCPUs (AMD EPYC), summing to 82 s.", "BoltzTraP2, band interpolation and Boltzmann transport, 3 runs (10 atoms, 4 bands): from 8 s (396 irreducible k-points) to 10 s (988 irreducible k-points) on 4 vCPUs, summing to 27 s.", "Together these used 24 vCPU-minutes."]}}